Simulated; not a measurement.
{"formula": "Na6GeI8", "space_group": "Fm-3m", "property": "orbital make-up of the electronic states", "method": {"name": "r²SCAN+rVV10, with Löwdin's projections of the states", "program": "our DFT code", "known_error": "In our tests on 61 crystals, our DFT code and VASP agreed within 0.05 eV on a centre and 1 point on a share nine times in ten, but another choice of orbitals often changes a share by 10 to 60% of itself, and typically moves a centre by 0.1 eV, or by 0.3 for an early metal's d and 0.7 for a metal's p."}, "notes": ["Our DFT code projects the states on free atoms' orbitals, made orthogonal by Löwdin's method, and our own script averages over energy, so counts and shares are approximate.", "A shell's centre is the mean energy of the middle 80% of its filled states, over all its element's atoms, and its marks are the means around their 10% and 90% points. Its count includes its share of the bonds, so a formally empty shell has one too.", "Energies are from the valence-band top, and states are counted down to −17 eV. A shell may have gaps between its marks, so its centre is a mean and needn't be a level. Weight in a distant band can pull a mark far out, and the centre too.", "The shares of the highest filled and the lowest empty state are means over any states that are degenerate with them. Those within 0.3 eV can differ, since a flatter band nearby can outweigh that state.", "The rest of the states lies in shells that aren't named, such as most elements' outer s, or in no orbital, as between the atoms. Most metals' empty p shells aren't projected on, so their neighbours' counts and shares take in part of that weight.", "These states are calculated without spin–orbit coupling, which would split I 5p.", "The remaining notes are on the crystal's structure and ground state.", "The gap of a halide in r²SCAN+rVV10 is typically 25 to 35% too narrow, by our tests."], "structure": {"cell": {"a": 12.7}, "sites": [["Na", "24d", 0, 0.25, 0.25], ["Ge", "4a", 0, 0, 0], ["I", "8c", 0.25, 0.25, 0.25], ["I", "24e", 0.2397, 0, 0]], "relaxed_in": "r²SCAN+rVV10", "starting_structure": "a calculated one from the Alexandria database"}, "values": {"filled_shells": {"Ge 4s": {"electrons_per_atom": 2.0, "centre_eV": -6.22, "lower_mark_eV": -8.6, "upper_mark_eV": -0.1}, "Ge 4p": {"electrons_per_atom": 1.8, "centre_eV": null, "lower_mark_eV": null, "upper_mark_eV": -1.7}, "I 5p": {"electrons_per_atom": 5.6, "centre_eV": -1.54, "lower_mark_eV": -2.7, "upper_mark_eV": -0.8}}, "shares_within_0.3_eV_of_the_valence_band_top_percent": {"I 5p": 79, "Ge 4s": 19, "the rest": 1}, "shares_within_0.3_eV_of_the_conduction_band_bottom_percent": {"Ge 4p": 63, "I 5p": 23, "the rest": 14}, "shares_of_the_highest_filled_state_percent": {"I 5p": 80, "Ge 4s": 19, "the rest": 1}, "shares_of_the_lowest_empty_state_percent": {"Ge 4p": 64, "I 5p": 21, "the rest": 16}}, "ground_state": {"method": "r²SCAN+rVV10", "program": "our DFT code", "energy_above_hull_meV_per_atom": 7, "magnetic_order": "none"}, "notes_on_the_results": {"notes": ["Part of Ge 4p lies far down, among the s bands, which pull its lower mark down to −9.8 eV, and can pull its centre too, which comes out at −3.12 eV, so neither is given as a value."]}, "run_times": {"this_property": ["Our DFT code, r²SCAN+rVV10 single point with density of states (15 atoms, 4×4×4 k-mesh, 8×8×8 k-mesh for the density of states): 28 s on 16 vCPUs (Intel Xeon)."]}}